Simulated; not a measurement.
{"material": "amorphous Ta₀.₇Lu₀.₃O₂.₂ on GaN", "family": "amorphous insulators on GaN and silicon carbide", "design": {"channel": "GaN", "host": "Ta", "guest": "Lu", "share": 0.3, "nitrogen": 0}, "what": "one cell of amorphous Ta₀.₇Lu₀.₃O₂.₂", "formula": "Lu9Ta21O66", "method": "Quenched from the melt with the learned potential PET-MAD, which also gave the vibrations, and relaxed with its cell in r²SCAN (our DFT code). The gap with vibrations is from one snapshot, so its difference from the gap at rest is noisy. A gap is at Γ. It passes over one filled level for every 20 anions, and up to as many empty ones that are spread over fewer than ten atoms. The optical permittivity is from r²SCAN in VASP.", "check_against_measurements": {"summary": "Barriers for holes were compared with 18 photoemission values from three groups, mostly of simple oxides on GaN. A change of insulator within one group's values was 0.63 eV off, against 1.03 eV for predicting no change, but among the metal oxides alone it was hardly better than predicting no change. Barriers for electrons failed the same check (1.6 eV off, no better than no change), and oxynitrides, the interface's own dipole and the other properties are unchecked.", "properties": {"barrier for holes": {"bar": "missed, with an error in a change of 0.63 eV, where 0.5 was allowed and predicting no change gives 1.03", "least_change_taken_as_resolved": "0.65 eV"}}, "failed": {"barrier for electrons": "an error in a change of 1.63 eV, against a bar of 0.50 and 1.60 for predicting no change"}}, "known_limit": "Against 12 measured cases on GaN and SiC, ten of this method's conduction edges were within about 0.8 eV, as often high as low. MgO's was about 3 eV too low, and that of an oxide of Al and Ti 1.5 eV too high. So a change in the barrier for electrons between insulators was no better than predicting none.", "caveats": ["By our own rule, a cell is partly crystallised if its cations' strongest Bragg peak is over half a perfect crystal's. Glassy ones have 0.15 to 0.4 of it, and some lie between.", "The hybrid's gaps of these glasses can miss those of real films by about 2 eV either way. Silica's is 9.9 eV against a measured 8.9 (Afanas'ev and Stesmans, 2000), and MgO's barriers on GaN are 2.3 eV for holes and 0.1 for electrons, against a measured 1.2 and 2.8 (Supardan and colleagues, 2019)."], "quench_ps": 14.7, "partly_crystallised": false, "density_g_cm3": 7.861, "optical_permittivity_zz": 3.959, "gap_ev": {"r2scan": 3.959, "hse06": 5.06, "dielectric_dependent_pbe0": 5.851, "dielectric_dependent_pbe0_with_vibrations": 5.861}, "cations": {"Lu": {"anions_around": 7.0, "median_bond_angstrom": 2.274}, "Ta": {"anions_around": 5.619, "median_bond_angstrom": 1.957}}, "largest_force_left_ev_angstrom": 0.036, "structure_from_learned_potential": {"lattice_angstrom": [[11.011, 0.0, 0.0], [0.0, 11.011, 0.0], [0.0, 0.0, 11.011]], "sites_fractional": [["O", 0.0692, 0.3278, 0.1064], ["Ta", 0.5834, 0.7004, 0.4266], ["O", 0.0852, 0.9596, 0.2307], ["O", 0.1938, 0.8749, 0.6602], ["Ta", 0.0495, 0.423, 0.2655], ["Ta", 0.2346, 0.2595, 0.4518], ["O", 0.254, 0.8445, 0.103], ["O", 0.2183, 0.6166, 0.9902], ["O", 0.5859, 0.1946, 0.7974], ["O", 0.4957, 0.1985, 0.485], ["Ta", 0.9619, 0.397, 0.7054], ["O", 0.5068, 0.5251, 0.8094], ["Ta", 0.1321, 0.9659, 0.0387], ["O", 0.697, 0.4384, 0.0935], ["O", 0.2341, 0.0853, 0.096], ["Lu", 0.387, 0.523, 0.2909], ["Ta", 0.8755, 0.7488, 0.9106], ["O", 0.0041, 0.7515, 0.5204], ["Ta", 0.513, 0.0341, 0.7968], ["O", 0.7468, 0.6791, 0.5141], ["O", 0.3632, 0.3379, 0.6961], ["Lu", 0.2491, 0.2794, 0.1061], ["O", 0.8237, 0.8969, 0.2434], ["O", 0.4207, 0.04, 0.9357], ["O", 0.4965, 0.7156, 0.5739], ["O", 0.364, 0.0137, 0.7061], ["O", 0.8841, 0.2586, 0.6305], ["O", 0.8913, 0.147, 0.2331], ["O", 0.5277, 0.5233, 0.4506], ["O", 0.8346, 0.8915, 0.6403], ["Lu", 0.3654, 0.8632, 0.5633], ["O", 0.1808, 0.9346, 0.8783], ["O", 0.0273, 0.7974, 0.0365], ["O", 0.2347, 0.424, 0.2312], ["O", 0.0817, 0.3011, 0.3919], ["O", 0.8016, 0.1108, 0.7985], ["O", 0.3798, 0.7311, 0.8789], ["O", 0.6123, 0.3764, 0.6143], ["O", 0.4762, 0.9541, 0.1855], ["Ta", 0.563, 0.3493, 0.4291], ["Lu", 0.4182, 0.5214, 0.6278], ["Lu", 0.7354, 0.2658, 0.2064], ["O", 0.8244, 0.9028, 0.9331], ["O", 0.2593, 0.652, 0.5595], ["O", 0.1219, 0.3613, 0.646], ["Ta", 0.6456, 0.9363, 0.2087], ["O", 0.7122, 0.1287, 0.5789], ["Ta", 0.66, 0.6003, 0.1159], ["Ta", 0.8704, 0.054, 0.6269], ["O", 0.63, 0.7914, 0.1029], ["O", 0.2684, 0.5428, 0.7747], ["O", 0.2156, 0.6676, 0.2706], ["O", 0.0041, 0.7259, 0.798], ["O", 0.2815, 0.1752, 0.3156], ["O", 0.6552, 0.0871, 0.314], ["Ta", 0.1898, 0.0432, 0.7205], ["Lu", 0.9081, 0.4206, 0.0228], ["O", 0.6951, 0.0517, 0.0813], ["O", 0.4832, 0.5816, 0.0774], ["O", 0.2043, 0.187, 0.8286], ["Lu", 0.457, 0.8633, 0.0054], ["O", 0.0373, 0.4121, 0.8594], ["O", 0.7183, 0.3206, 0.3916], ["O", 0.586, 0.9007, 0.8601], ["O", 0.8227, 0.2456, 0.016], ["O", 0.0649, 0.549, 0.3884], ["Lu", 0.2961, 0.9752, 0.2729], ["O", 0.0255, 0.5642, 0.1405], ["O", 0.2096, 0.1342, 0.5685], ["O", 0.0177, 0.0563, 0.7132], ["O", 0.9884, 0.0574, 0.0071], ["O", 0.4514, 0.7083, 0.3232], ["O", 0.939, 0.0388, 0.4687], ["Ta", 0.7075, 0.2732, 0.705], ["O", 0.2233, 0.8511, 0.4131], ["Ta", 0.8642, 0.7125, 0.6238], ["O", 0.9266, 0.5444, 0.6361], ["Ta", 0.1472, 0.6973, 0.4426], ["O", 0.5063, 0.3616, 0.2675], ["O", 0.7785, 0.6985, 0.7789], ["O", 0.3155, 0.3913, 0.9528], ["O", 0.8146, 0.6279, 0.0209], ["Ta", 0.3926, 0.5601, 0.9206], ["Ta", 0.2328, 0.3551, 0.7909], ["Ta", 0.5736, 0.0439, 0.4708], ["Ta", 0.9371, 0.0075, 0.2993], ["O", 0.8866, 0.3953, 0.2286], ["Lu", 0.1954, 0.7342, 0.7934], ["O", 0.5561, 0.9607, 0.6191], ["O", 0.6751, 0.6157, 0.2787], ["O", 0.8006, 0.3831, 0.8012], ["O", 0.6271, 0.8715, 0.3854], ["Ta", 0.8244, 0.0835, 0.9664], ["O", 0.4182, 0.9872, 0.4259], ["Ta", 0.1414, 0.6876, 0.1166], ["O", 0.3376, 0.3993, 0.4624]]}, "structure_after_r2scan": {"lattice_angstrom": [[11.385, 0.1, -0.142], [0.1, 11.016, -0.431], [-0.142, -0.431, 10.85]], "sites_fractional": [["O", 0.0795, 0.2895, 0.0711], ["Ta", 0.5818, 0.6961, 0.4214], ["O", 0.0857, 0.989, 0.2422], ["O", 0.185, 0.8936, 0.6506], ["Ta", 0.0942, 0.3993, 0.2102], ["Ta", 0.2395, 0.2939, 0.4763], ["O", 0.2357, 0.8341, 0.1322], ["O", 0.2894, 0.5994, 0.0984], ["O", 0.5933, 0.2019, 0.8179], ["O", 0.51, 0.2049, 0.4833], ["Ta", 0.9488, 0.3856, 0.6901], ["O", 0.4687, 0.5482, 0.7932], ["Ta", 0.1148, 0.9465, 0.0547], ["O", 0.7247, 0.4359, 0.0811], ["O", 0.245, 0.0564, 0.1008], ["Lu", 0.3885, 0.495, 0.2503], ["Ta", 0.882, 0.7323, 0.9088], ["O", 0.0121, 0.7117, 0.5277], ["Ta", 0.5003, 0.0554, 0.808], ["O", 0.7463, 0.686, 0.5057], ["O", 0.3169, 0.3636, 0.6545], ["Lu", 0.267, 0.2335, 0.0264], ["O", 0.8197, 0.9066, 0.2359], ["O", 0.4079, 0.1125, 0.9469], ["O", 0.4936, 0.7312, 0.5682], ["O", 0.348, 0.0248, 0.7299], ["O", 0.8796, 0.2372, 0.6326], ["O", 0.8824, 0.1549, 0.2607], ["O", 0.5599, 0.5235, 0.4812], ["O", 0.8472, 0.8755, 0.6468], ["Lu", 0.3684, 0.8769, 0.5754], ["O", 0.1805, 0.9359, 0.8945], ["O", 0.0435, 0.7736, 0.0263], ["O", 0.2647, 0.3634, 0.1823], ["O", 0.1137, 0.3498, 0.3795], ["O", 0.7952, 0.0929, 0.8069], ["O", 0.34, 0.7421, 0.9035], ["O", 0.6236, 0.358, 0.6305], ["O", 0.4716, 0.9453, 0.1774], ["Ta", 0.5821, 0.3542, 0.4346], ["Lu", 0.4111, 0.5463, 0.6051], ["Lu", 0.763, 0.3013, 0.2172], ["O", 0.8247, 0.8852, 0.9341], ["O", 0.2565, 0.6678, 0.5798], ["O", 0.1023, 0.3611, 0.6249], ["Ta", 0.6397, 0.9295, 0.2011], ["O", 0.7141, 0.1104, 0.587], ["Ta", 0.6699, 0.5979, 0.1079], ["Ta", 0.8714, 0.0383, 0.6384], ["O", 0.6534, 0.7771, 0.105], ["O", 0.2251, 0.5592, 0.8108], ["O", 0.0608, 0.7509, 0.2869], ["O", 0.9988, 0.7154, 0.7831], ["O", 0.2824, 0.1732, 0.3632], ["O", 0.6505, 0.0743, 0.3239], ["Ta", 0.1782, 0.0627, 0.7141], ["Lu", 0.9064, 0.4123, 0.0051], ["O", 0.6863, 0.0406, 0.077], ["O", 0.5111, 0.5661, 0.0531], ["O", 0.1962, 0.2131, 0.8321], ["Lu", 0.3822, 0.9207, 0.0019], ["O", 0.0369, 0.4151, 0.8432], ["O", 0.7364, 0.33, 0.4099], ["O", 0.5342, 0.9185, 0.8841], ["O", 0.8314, 0.2317, 0.0258], ["O", 0.1935, 0.5771, 0.3111], ["Lu", 0.2912, 0.986, 0.2895], ["O", 0.0594, 0.5358, 0.0983], ["O", 0.1935, 0.1457, 0.5771], ["O", 0.012, 0.059, 0.7331], ["O", 0.9748, 0.0343, 0.0288], ["O", 0.448, 0.6711, 0.3231], ["O", 0.9364, 0.018, 0.4783], ["Ta", 0.711, 0.2585, 0.7196], ["O", 0.2402, 0.845, 0.4147], ["Ta", 0.8646, 0.6954, 0.6196], ["O", 0.8972, 0.518, 0.6121], ["Ta", 0.1514, 0.7083, 0.4376], ["O", 0.5429, 0.3624, 0.2662], ["O", 0.7823, 0.6811, 0.7733], ["O", 0.3212, 0.398, 0.9267], ["O", 0.8298, 0.6166, 0.0159], ["Ta", 0.379, 0.5749, 0.9299], ["Ta", 0.2094, 0.3847, 0.7843], ["Ta", 0.5728, 0.0472, 0.474], ["Ta", 0.9324, 0.0103, 0.3041], ["O", 0.9255, 0.3995, 0.2157], ["Lu", 0.1802, 0.75, 0.7742], ["O", 0.542, 0.9843, 0.6376], ["O", 0.6721, 0.6051, 0.2754], ["O", 0.8127, 0.375, 0.8123], ["O", 0.6184, 0.8606, 0.3762], ["Ta", 0.8159, 0.0684, 0.9775], ["O", 0.4218, 0.9845, 0.4343], ["Ta", 0.1447, 0.6804, 0.1494], ["O", 0.3547, 0.4146, 0.4382]]}, "run_times": ["r²SCAN and HSE06 on the channel's crystal in our DFT code (4 atoms): 11 s on 16 vCPUs (Intel Xeon).", "melt, quench and vibrations of the glass with PET-MAD, 6 runs (96 atoms): 981 to 3,598 s each on 4 vCPUs (AMD EPYC, Intel Xeon).", "r²SCAN relaxation of the glass in our DFT code, 6 runs (96 atoms): 207 to 634 s each on 16 vCPUs (AMD EPYC, Intel Xeon).", "levels of the glass in our DFT code, once with HSE06 and twice with dielectric-dependent PBE0, 6 runs (96 atoms): 291 to 834 s each on 16 vCPUs (AMD EPYC, Intel Xeon).", "melt and quench of the insulator on the channel with PET-MAD, 10 runs (273 atoms): 952 to 2,759 s each on 16 vCPUs (AMD EPYC, Intel Xeon).", "r²SCAN relaxation of the stack in our DFT code, 10 runs (363 atoms): 328 to 867 s each on 16 vCPUs (Intel Xeon)."]}